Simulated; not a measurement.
{"formula": "YAgGe2S6", "space_group": "C2/c", "property": "Bader charges", "method": {"name": "r²SCAN, with Bader's analysis of the density", "program": "our DFT code", "known_error": "In our tests on over 100 crystals, our DFT code's and VASP's mean charges of an element differed by 0.01 e in the median, and by about 0.3 e at most, in perchlorates, where our DFT code's match a calculation with all the electrons."}, "notes": ["Sites are numbered by element in the order of the structure's list, and are given only where an element's atoms differ by 0.05 e or more.", "A Bader charge is not an oxidation state: in a salt it's usually smaller, and in an alloy it also counts how the atoms share the space.", "Our own script averages the atoms' charges, and gives any maximum of the density on a bond between two like atoms of a non-metal or metalloid to those atoms.", "The remaining notes are on the crystal's structure and ground state.", "r²SCAN puts Cu's and Ag's filled d levels too high, so such a compound's gap is typically 0.6 to 1.1 eV too narrow, and can close."], "structure": {"cell": {"a": 12.681, "b": 11.615, "c": 6.563, "beta": 107.02}, "sites": [["Ag", "4e", 0, 0.2192, 0.25], ["Y", "4e", 0, 0.6219, 0.25], ["Ge", "8f", 0.2006, 0.0761, 0.7581], ["S", "8f", 0.1169, 0.4282, 0.1575], ["S", "8f", 0.1308, 0.07, 0.0356], ["S", "8f", 0.1374, 0.2418, 0.6096]], "relaxed_in": "r²SCAN", "starting_structure": "a calculated one from the Alexandria database"}, "values": {"mean_charges_e": {"Ag": 0.49, "Y": 2.07, "Ge": 1.44, "S": -0.91}, "charges_of_unlike_sites_e": {"S1": -1.04, "S2": -0.76, "S3": -0.92}, "mean_basin_volumes_Å3": {"Ag": 20.5, "Y": 15.0, "Ge": 13.2, "S": 28.2}}, "ground_state": {"method": "r²SCAN", "program": "our DFT code", "energy_above_hull_meV_per_atom": 56, "magnetic_order": "none"}, "run_times": {"this_property": ["Our DFT code, r²SCAN single point with Bader charges (20 atoms, 90 k-points): 14 s on 16 vCPUs (AMD EPYC)."]}}